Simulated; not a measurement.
{"formula": "C15H10ClFO", "space_group": "P-1", "property": "electric field gradients and quadrupole couplings", "method": {"name": "r²SCAN+rVV10", "program": "dft", "known_error": "In our tests on 74 crystals, 83 quadrupole couplings of various elements lay typically 10% from the measured ones, and within 25% four times in five, though small ones can be far off."}, "notes": ["The gradients are for atoms at rest. Vzz is the tensor's principal value of largest size. A coupling is the size of eQVzz/h, for the isotope's tabulated quadrupole moment Q (Stone, IAEA, INDC(NDS)-0833, 2021). A site's number counts its element's sites in the structure's order.", "Our tests had no ²H. Where water or a CH₃, NH₃ or NH₄ group turns, a measured coupling is an average, and can be far smaller.", "The remaining notes are on the crystal's structure and ground state.", "In a crystal of molecules, the gap in r²SCAN+rVV10 was typically 35 to 45% narrower than by G₀W₀ in our tests."], "values": {"sites": {"C1": {"Vzz_1e21_V_per_m2": 3.22, "asymmetry": 0.06}, "C2": {"Vzz_1e21_V_per_m2": -3.67, "asymmetry": 0.55}, "C3": {"Vzz_1e21_V_per_m2": 2.56, "asymmetry": 0.31}, "C4": {"Vzz_1e21_V_per_m2": 2.67, "asymmetry": 0.26}, "C5": {"Vzz_1e21_V_per_m2": 2.28, "asymmetry": 0.22}, "C6": {"Vzz_1e21_V_per_m2": 2.6, "asymmetry": 0.23}, "C7": {"Vzz_1e21_V_per_m2": 3.38, "asymmetry": 0.06}, "C8": {"Vzz_1e21_V_per_m2": 3.1, "asymmetry": 0.1}, "C9": {"Vzz_1e21_V_per_m2": 2.35, "asymmetry": 0.46}, "C10": {"Vzz_1e21_V_per_m2": 3.51, "asymmetry": 0.1}, "C11": {"Vzz_1e21_V_per_m2": -4.67, "asymmetry": 0.68}, "C12": {"Vzz_1e21_V_per_m2": 4.0, "asymmetry": 0.33}, "C13": {"Vzz_1e21_V_per_m2": 2.25, "asymmetry": 0.28}, "C14": {"Vzz_1e21_V_per_m2": 2.25, "asymmetry": 0.26}, "C15": {"Vzz_1e21_V_per_m2": 4.48, "asymmetry": 0.2}, "H1": {"Vzz_1e21_V_per_m2": 2.82, "asymmetry": 0.08, "isotope": "2H", "quadrupole_coupling_size_MHz": 0.195, "highest_NQR_line_MHz": 0.15}, "H2": {"Vzz_1e21_V_per_m2": 2.88, "asymmetry": 0.06, "isotope": "2H", "quadrupole_coupling_size_MHz": 0.199, "highest_NQR_line_MHz": 0.152}, "H3": {"Vzz_1e21_V_per_m2": 2.79, "asymmetry": 0.07, "isotope": "2H", "quadrupole_coupling_size_MHz": 0.193, "highest_NQR_line_MHz": 0.148}, "H4": {"Vzz_1e21_V_per_m2": 2.88, "asymmetry": 0.06, "isotope": "2H", "quadrupole_coupling_size_MHz": 0.199, "highest_NQR_line_MHz": 0.152}, "H5": {"Vzz_1e21_V_per_m2": 2.8, "asymmetry": 0.08, "isotope": "2H", "quadrupole_coupling_size_MHz": 0.193, "highest_NQR_line_MHz": 0.149}, "H6": {"Vzz_1e21_V_per_m2": 2.85, "asymmetry": 0.04, "isotope": "2H", "quadrupole_coupling_size_MHz": 0.197, "highest_NQR_line_MHz": 0.15}, "H7": {"Vzz_1e21_V_per_m2": 2.86, "asymmetry": 0.06, "isotope": "2H", "quadrupole_coupling_size_MHz": 0.198, "highest_NQR_line_MHz": 0.151}, "H8": {"Vzz_1e21_V_per_m2": 2.87, "asymmetry": 0.07, "isotope": "2H", "quadrupole_coupling_size_MHz": 0.198, "highest_NQR_line_MHz": 0.152}, "H9": {"Vzz_1e21_V_per_m2": 2.86, "asymmetry": 0.06, "isotope": "2H", "quadrupole_coupling_size_MHz": 0.198, "highest_NQR_line_MHz": 0.151}, "H10": {"Vzz_1e21_V_per_m2": 2.75, "asymmetry": 0.04, "isotope": "2H", "quadrupole_coupling_size_MHz": 0.19, "highest_NQR_line_MHz": 0.144}, "O": {"Vzz_1e21_V_per_m2": -17.2, "asymmetry": 0.12, "isotope": "17O", "quadrupole_coupling_size_MHz": 10.7, "highest_NQR_line_MHz": 3.19}, "Cl": {"Vzz_1e21_V_per_m2": 34.6, "asymmetry": 0.18, "Vzz_axis": "towards a neighbouring C", "isotope": "35Cl", "quadrupole_coupling_size_MHz": 68.3, "highest_NQR_line_MHz": 34.3}, "F": {"Vzz_1e21_V_per_m2": 27.0, "asymmetry": 0.21}}}, "structure": {"cell": {"a": 5.838, "b": 7.377, "c": 13.299, "alpha": 82.2, "beta": 85.01, "gamma": 82.29}, "sites": [["C", "2i", 0.0092, 0.0245, 0.1652], ["C", "2i", 0.0697, 0.0961, 0.6603], ["C", "2i", 0.132, 0.0647, 0.7606], ["C", "2i", 0.1327, 0.958, 0.3667], ["C", "2i", 0.1966, 0.5771, 0.7291], ["C", "2i", 0.2152, 0.0816, 0.1899], ["C", "2i", 0.2385, 0.4888, 0.8259], ["C", "2i", 0.2734, 0.046, 0.2915], ["C", "2i", 0.3324, 0.2388, 0.0177], ["C", "2i", 0.3572, 0.582, 0.2281], ["C", "2i", 0.3792, 0.5801, 0.6556], ["C", "2i", 0.371, 0.1726, 0.1151], ["C", "2i", 0.3971, 0.4981, 0.3256], ["C", "2i", 0.4624, 0.4085, 0.8481], ["C", "2i", 0.4809, 0.6853, 0.0495], ["H", "2i", 0.0419, 0.9491, 0.9123], ["H", "2i", 0.0261, 0.6428, 0.71], ["H", "2i", 0.0966, 0.4859, 0.8842], ["H", "2i", 0.1805, 0.9302, 0.4445], ["H", "2i", 0.1666, 0.2362, 0.9873], ["H", "2i", 0.1853, 0.6451, 0.2095], ["H", "2i", 0.2884, 0.1123, 0.7797], ["H", "2i", 0.2608, 0.4949, 0.3864], ["H", "2i", 0.4316, 0.0893, 0.3119], ["H", "2i", 0.4618, 0.8108, 0.8595], ["O", "2i", 0.2802, 0.7016, 0.0241], ["Cl", "2i", 0.2487, 0.2065, 0.5677], ["F", "2i", 0.3363, 0.6618, 0.5609]], "relaxed_in": "r²SCAN+rVV10", "starting_structure": "a measured one from the Crystallography Open Database"}, "ground_state": {"method": "r²SCAN+rVV10", "program": "dft", "energy_above_hull_meV_per_atom": 231, "magnetic_order": "none"}, "notes_on_the_results": {"notes": ["By Löwdin's projections, Cl's p orbital along the axis of Vzz holds 1.27 electrons, and the two across it 1.93 each on average. These counts move charge from anions to cations, so they compare only between sites with like neighbours, and to about 0.03 electron. In our tests such counts followed large changes of a gradient, but not always those of about 10%."]}, "run_times": {"this_property": ["r²SCAN+rVV10 single point with electric field gradients (56 atoms, 80 k-points): 25 s on 16 vCPUs (AMD EPYC).", "r²SCAN+rVV10 single point (56 atoms, 80 k-points): 37 s on 16 vCPUs (AMD EPYC).", "Together these used 17 vCPU-minutes."]}}